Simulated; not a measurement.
{"formula": "Ge2SeS", "space_group": "P2_1/m", "property": "band gap", "method": {"name": "HSE06, without phonons or spin–orbit coupling, but for the values that name the coupling", "program": "dft", "known_error": "In our tests on 150 semiconductors to which it gave 1 to 4 eV, HSE06 missed the measured gap by 0.3 eV on average, and was up to about 1 eV too narrow in ionic ones."}, "notes": ["HSE06's band edges were sought on its k-mesh, at points where the ground state's bands lie at or near their edges, and where its own levels pointed to a narrower gap. So a place that symmetry doesn't fix is usually taken from those bands, and is only rough.", "Coordinates of k are in the reciprocal axes of the conventional cell."], "structure": {"cell": {"a": 4.499, "b": 3.708, "c": 10.725, "beta": 90.54}, "sites": [["Ge", "2e", 0.1103, 0.25, 0.3669], ["Ge", "2e", 0.3631, 0.25, 0.8847], ["Se", "2e", 0.5082, 0.25, 0.6536], ["S", "2e", 0.9856, 0.25, 0.1462]], "relaxed_in": "r²SCAN+rVV10", "starting_structure": "an ordered model of a disordered alloy, made by putting other elements into a structure from the Materials Project or the Crystallography Open Database and relaxing it with the learned potential PET-OMat"}, "values": {"band_gap_eV": 1.54, "gap_type": "indirect, but nearly direct", "valence_top_at": "Γ", "conduction_bottom_at": "near k = (0, 0.39, 0)", "least_direct_gap_eV": 1.57, "least_direct_gap_at": "Γ", "band_gap_with_spin_orbit_eV": 1.53}, "measured": ["Measured on Ge2SeS (alloy, Pnma): band gap 1.38 eV (polarised absorption and photoreflectance).", "Measured on Ge2SeS (alloy, Pnma): band gap 1.28 eV (optical absorption).", "Measured on Ge2SeS (alloy, Pnma): smallest direct gap 1.38 eV (polarised absorption and photoreflectance)."], "ground_state": {"method": "r²SCAN+rVV10", "program": "dft", "energy_above_hull_meV_per_atom": 30, "band_gap_eV": 1.21, "magnetic_order": "none"}, "notes_on_the_results": {"notes": ["The gap with spin–orbit coupling is HSE06's, less the 0.01 eV that the coupling takes from the gap in r²SCAN on this structure."]}, "run_times": {"this_property": ["HSE06 single point with band energies (8 atoms, 96 k-points, bands at 7 k-points): 26 s on 16 vCPUs (AMD EPYC).", "r²SCAN single point, 2 runs (8 atoms): 7 s (60 k-points) and 12 s (200 k-points) on 4 vCPUs (AMD EPYC).", "r²SCAN single point with band energies, 2 runs (8 atoms, 60 k-points): 6 s (bands at 24 k-points) and 16 s (bands at 110 k-points) on 4 vCPUs (AMD EPYC).", "r²SCAN+SOC single point with band energies (8 atoms, 60 k-points, with a search for the band edges over many further k-points): 7 s on 16 vCPUs (AMD EPYC).", "Together these used 12 vCPU-minutes.", "Of these, the runs added for a study of the band edges with spin–orbit coupling (methods run: r²SCAN, r²SCAN+SOC) used 4.6 vCPU-minutes.", "A calculation may also rest on runs that weren't added for it."]}}